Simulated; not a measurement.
{"conductor": "Ru (hcp)", "boundary": "(32-54) twin boundary", "disorientation_deg": 55, "series": ["The resistance of grain boundaries in Ru (hcp): twins by 180° about the boundary's normal", "The resistance of the (32-54) twin boundary in hcp conductors"], "method": "Landauer transmission at zero bias between two semi-infinite perfect crystals, from plane-wave PAW DFT in our DFT code, in r²SCAN, PBEsol and LAK (the meta-GGA of Lebeda, Aschebrock and Kümmel), all on one structure. The junction's potential comes from a slab of 203 atoms, with about 15 Å or more of each crystal, k-points that span 38 Å or more, a Gaussian smearing of 0.1 eV and no search for lower electronic states. Each crystal's potential comes from a bulk run of its own. The plane waves fade out smoothly around 450 eV in r²SCAN, 360 eV in PBEsol and 570 eV in LAK. The conductance per area, G, is averaged over the electrons' energies at 300 K, with the atoms at rest, and is summed over 286 inequivalent k-points in r²SCAN, which the program refined. With G₁ and G₂ the perfect crystals' ballistic conductances, the specific resistance is 1/G − (1/G₁ + 1/G₂)/2, a formula that takes the arriving electrons' directions to be randomised. 1 fΩ m² is 10⁻¹⁵ Ω m². In r²SCAN, PBEsol and LAK we left out the program's second self-consistent run, at 300 K and on refined k-points.", "structure_found_by": "The clean boundary is flat, ordered and at 0 K. 479 trials on interatomic potentials, ranked by the learned potential PET-MAD, proposed its forms. r²SCAN relaxed the best in a periodic bicrystal, whose boundaries are about 13 Å apart, and this is the lowest that ended soundly, or the simplest that ties with it. It was then set between two perfect crystals at r²SCAN's lattice, which were held at the offset of that bicrystal's grains, and r²SCAN relaxed the 19 Å between them again, in a slab with about 7 Å or more of each.", "tests": "On 15 ordered grain boundaries in 11 conductors, 25 Å of each crystal in the slab changed the resistance by at most 0.5%. Relaxing a region about 10 Å thicker around each of those boundaries changed its resistance by at most 2%. As a second code, SIESTA with TBtrans repeated 200 of our smaller ordered boundaries in PBEsol, on the same structures and by the same formula. Of those, 95 had a guest, and 183 were drawn at random. It gave no result on 2 more. Our DFT code's whole resistance differed from SIESTA's by a median 1.3%, and by at most 20%.", "lab_check": "This method missed its lab check. As a share of what measured polycrystals show for each boundary crossed, which is itself uncertain by up to twofold, the median resistance of clean coincidence boundaries was about 90% in Al, 20% in Cu and 20% in Ni. Against less certain measurements it was about 50% in Au and 80% in Mo. Aluminium's coherent twin resisted 9 times as much as in its one measurement, in each of two programs. Earlier studies by this method missed too, as real boundaries in bulk metals resisted more than the calculated ones.", "results": {"r²SCAN": {"specific_resistance_fOhm_m2": 0.627, "conductance_per_fOhm_m2": 0.8087, "perfect_crystal's_ballistic_conductance_per_fOhm_m2": 1.64, "percent_of_channels_reflected": 50.7, "program's_estimate_of_the_k_sum's_error_in_the_conductance_percent": 0.8}, "PBEsol": {"specific_resistance_fOhm_m2": 0.628, "conductance_per_fOhm_m2": 0.8061, "perfect_crystal's_ballistic_conductance_per_fOhm_m2": 1.63, "percent_of_channels_reflected": 50.6, "program's_estimate_of_the_k_sum's_error_in_the_conductance_percent": 0.8}, "LAK": {"specific_resistance_fOhm_m2": 0.634, "conductance_per_fOhm_m2": 0.805, "perfect_crystal's_ballistic_conductance_per_fOhm_m2": 1.64, "percent_of_channels_reflected": 51.0, "program's_estimate_of_the_k_sum's_error_in_the_conductance_percent": 0.8}}, "range_across_methods_as_percent_of_their_mean": 1.1, "resistivity_that_one_such_boundary_across_a_line_every_10_nm_would_add_uOhm_cm": {"r²SCAN": 6.27, "PBEsol": 6.28, "LAK": 6.34}, "copper_calculated_likewise": {"boundary": "Σ5 (210)[001] symmetric tilt boundary", "specific_resistance_fOhm_m2": {"r²SCAN": 0.142, "PBEsol": 0.14, "LAK": 0.146}, "this_boundary's_over_that": {"r²SCAN": 4.4, "PBEsol": 4.5, "LAK": 4.3}}, "the_boundary": {"about": "In r²SCAN, for the clean boundary in the periodic bicrystal. A bond joins atoms within 3.24 Å. An atom is disturbed if its neighbours lie, as a root mean square, over a tenth of the shortest bond from their places in either grain.", "lattice_constants_A": [2.704, 2.704, 4.262], "energy_J_m2": 2.175, "excess_volume_A3_per_A2": 0.31, "repeat's_area_A2": 56.3, "the_boundary's_plane_is": "no mirror or glide plane", "disturbed_atoms_per_nm2": 32.0, "net_bonds_missing_per_nm2": 16.0, "shortest_distances_A": {"bicrystal": {"Ru–Ru": 2.29}, "bulk": {"Ru–Ru": 2.64}}}, "its_electrons": {"method": "r²SCAN", "percent_reflected_at_0.15_eV_below_the_Fermi_level_at_it_and_0.15_eV_above": [50, 51, 51], "least_and_most_Bader_charge_e": {"between_the_crystals": {"Ru": [-0.02, 0.02]}, "in_the_lower_crystal": {"Ru": 0.0}}}, "structure": {"repeat_in_the_plane_A": [[6.8859, 0.0, 0.0], [1.6092, 8.1709, 0.0]], "lower_crystal": {"fills_the_heights_below_A": 3.067, "vectors_A": [[-6.8859, 0.0, 0.0], [-1.6092, -8.1709, 0.0], [-3.1857, -3.3997, 0.4797]], "atoms_A": [["Ru", 5.724, 0.661, 6.345], ["Ru", 3.343, 0.9, 7.465]]}, "atoms_between_A": [["Ru", 6.532, 6.984, 3.147], ["Ru", 0.959, 4.72, 3.472], ["Ru", 3.342, 3.586, 3.627], ["Ru", 4.667, 1.314, 3.943], ["Ru", 0.161, 0.181, 4.107], ["Ru", 3.087, 6.09, 4.431], ["Ru", 5.466, 4.956, 4.589], ["Ru", 6.79, 2.686, 4.903], ["Ru", 2.292, 1.549, 5.067], ["Ru", 5.216, 7.456, 5.395], ["Ru", 7.59, 6.329, 5.561], ["Ru", 2.02, 4.067, 5.86], ["Ru", 4.409, 2.929, 6.007], ["Ru", 5.74, 0.649, 6.342], ["Ru", 2.833, 7.692, 6.518], ["Ru", 4.132, 5.445, 6.831], ["Ru", 6.524, 4.307, 6.971], ["Ru", 0.99, 2.012, 7.292], ["Ru", 3.369, 0.893, 7.465], ["Ru", 6.255, 6.817, 7.833], ["Ru", 1.757, 5.68, 7.958], ["Ru", 3.098, 3.407, 8.225], ["Ru", 5.491, 2.267, 8.374], ["Ru", 8.363, 8.143, 8.76], ["Ru", 3.869, 7.032, 8.969], ["Ru", 5.19, 4.793, 9.226], ["Ru", 7.586, 3.654, 9.314], ["Ru", 2.037, 1.317, 9.634], ["Ru", 4.397, 0.24, 10.015], ["Ru", 7.301, 6.158, 10.311], ["Ru", 2.802, 5.054, 10.391], ["Ru", 4.16, 2.805, 10.495], ["Ru", 6.594, 1.618, 10.686], ["Ru", 2.504, 7.512, 11.375], ["Ru", 4.917, 6.392, 11.432], ["Ru", 6.285, 4.09, 11.49], ["Ru", 1.816, 2.879, 11.536], ["Ru", 5.039, 1.784, 12.595], ["Ru", 3.888, 4.176, 12.69], ["Ru", 1.5, 5.295, 12.696], ["Ru", 6.943, 7.469, 12.906], ["Ru", 2.922, 0.451, 12.931], ["Ru", 1.739, 2.799, 13.822], ["Ru", 6.234, 3.892, 13.903], ["Ru", 4.881, 6.223, 14.016], ["Ru", 2.473, 7.337, 14.125], ["Ru", 6.511, 1.433, 14.631], ["Ru", 4.102, 2.598, 14.828], ["Ru", 2.756, 4.867, 15.032], ["Ru", 7.239, 5.98, 15.128], ["Ru", 4.344, 0.046, 15.439], ["Ru", 1.977, 1.137, 15.704], ["Ru", 7.536, 3.463, 16.085], ["Ru", 5.141, 4.595, 16.173], ["Ru", 3.828, 6.848, 16.45], ["Ru", 8.332, 7.974, 16.618], ["Ru", 5.43, 2.073, 16.98], ["Ru", 3.044, 3.214, 17.151], ["Ru", 1.711, 5.49, 17.444], ["Ru", 6.211, 6.626, 17.578], ["Ru", 3.297, 0.705, 17.922], ["Ru", 0.922, 1.824, 18.093], ["Ru", 6.469, 4.113, 18.418], ["Ru", 4.084, 5.25, 18.565], ["Ru", 2.778, 7.505, 18.879], ["Ru", 5.675, 0.469, 19.043], ["Ru", 4.353, 2.739, 19.373], ["Ru", 1.968, 3.872, 19.528], ["Ru", 7.536, 6.138, 19.834], ["Ru", 5.159, 7.266, 19.995], ["Ru", 2.233, 1.36, 20.322], ["Ru", 6.732, 2.496, 20.486], ["Ru", 5.408, 4.766, 20.803], ["Ru", 3.029, 5.901, 20.961], ["Ru", 0.103, -0.008, 21.28], ["Ru", 4.61, 1.125, 21.44], ["Ru", 3.287, 3.397, 21.764]], "upper_crystal": {"fills_the_heights_above_A": 21.843, "vectors_A": [[6.8859, 0.0, 0.0], [1.6092, 8.1709, 0.0], [3.1857, 3.3997, 0.4797]], "atoms_A": [["Ru", 2.771, 7.51, 18.885], ["Ru", 5.152, 7.271, 20.004]]}}, "run_times": ["r²SCAN relaxation between two leads, in our DFT code (135 atoms): 241 s on 32 vCPUs (Intel Xeon).", "r²SCAN transmission in our DFT code (203 atoms): 11,492 s on 32 vCPUs (Intel Xeon).", "PBEsol transmission in our DFT code (203 atoms): 8,589 s on 32 vCPUs (Intel Xeon).", "LAK transmission in our DFT code (203 atoms): 6,298 s on 32 vCPUs (AMD EPYC)."]}